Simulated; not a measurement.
{"formula": "CaPd2SnSb", "space_group": "P4/nmm", "property": "Bader charges", "method": {"name": "r²SCAN, with Bader's analysis of the density", "program": "our DFT code", "known_error": "In our tests on over 100 crystals, our DFT code's and VASP's mean charges of an element differed by 0.01 e in the median, and by about 0.3 e at most, in perchlorates, where our DFT code's match a calculation with all the electrons."}, "notes": ["Sites are numbered by element in the order of the structure's list, and are given only where an element's atoms differ by 0.05 e or more.", "A Bader charge is not an oxidation state: in a salt it's usually smaller, and in an alloy it also counts how the atoms share the space.", "Our own script averages the atoms' charges, and gives any maximum of the density on a bond between two like atoms of a non-metal or metalloid to those atoms.", "Electrons between the atoms, as in an electride, count as an atom's unless the density has a maximum there.", "The values leave out spin–orbit coupling."], "structure": {"origin_choice": 2, "cell": {"a": 4.469, "c": 11.103}, "sites": [["Ca", "2c", 0.25, 0.25, 0.2387], ["Pd", "2a", 0.75, 0.25, 0], ["Pd", "2c", 0.25, 0.25, 0.6348], ["Sn", "2b", 0.75, 0.25, 0.5], ["Sb", "2c", 0.25, 0.25, 0.8682]], "relaxed_in": "r²SCAN", "starting_structure": "a calculated one from the Open Quantum Materials Database"}, "values": {"mean_charges_e": {"Ca": 1.45, "Pd": -0.78, "Sn": 0.24, "Sb": -0.14}, "charges_of_unlike_sites_e": {"Pd1": -0.56, "Pd2": -1.0}, "mean_basin_volumes_Å3": {"Ca": 15.0, "Pd": 23.0, "Sn": 23.5, "Sb": 26.3}}, "ground_state": {"method": "r²SCAN", "program": "our DFT code", "energy_above_hull_meV_per_atom": 53, "magnetic_order": "none"}, "run_times": {"this_property": ["Our DFT code, r²SCAN single point with Bader charges (10 atoms, 384 k-points): 41 s on 4 vCPUs (Intel Xeon)."]}}